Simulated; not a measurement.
{"formula": "Sr6In5Al", "space_group": "Cmmm", "property": "orbital make-up of the electronic states", "method": {"name": "r²SCAN, with Löwdin's projections of the states", "program": "our DFT code", "known_error": "In our tests on 61 crystals, our DFT code and VASP agreed within 0.05 eV on a centre and 1 point on a share nine times in ten, but another choice of orbitals often changes a share by 10 to 60% of itself, and typically moves a centre by 0.1 eV, or by 0.3 for an early metal's d and 0.7 for a metal's p."}, "notes": ["Our DFT code projects the states on free atoms' orbitals, made orthogonal by Löwdin's method, and our own script averages over energy, so counts and shares are approximate.", "A shell's centre is the mean energy of the middle 80% of its filled states, over all its element's atoms, and its marks are the means around their 10% and 90% points. Its count includes its share of the bonds, so a formally empty shell has one too.", "Energies are from the Fermi level, and states are counted down to −17 eV. A shell may have gaps between its marks, so its centre is a mean and needn't be a level. Weight in a distant band can pull a mark far out, and the centre too.", "Densities of states are of both spins, and are converged to about 5%, except beside narrow peaks and in dips. Those at the Fermi level are averaged over about 0.1 eV, so beside a steep edge they take in its tail.", "The rest of the states lies in shells that aren't named, such as most elements' outer s, or in no orbital, as between the atoms. Most metals' empty p shells aren't projected on, so their neighbours' counts and shares take in part of that weight.", "The empty d shell of Sr is projected on for the shares, and not for the counts.", "The d shell of Sr is wide enough to take in part of the neighbours' states, so its weight at the Fermi level can be too high.", "These states are calculated without spin–orbit coupling, which would split In 5p."], "structure": {"cell": {"a": 5.719, "b": 17.157, "c": 8.058}, "sites": [["Sr", "4k", 0, 0, 0.2531], ["Sr", "8n", 0, 0.3346, 0.2519], ["In", "2b", 0.5, 0, 0], ["In", "4i", 0, 0.1671, 0], ["In", "4j", 0, 0.1666, 0.5], ["Al", "2c", 0.5, 0, 0.5]], "relaxed_in": "r²SCAN", "starting_structure": "a calculated one from the Alexandria database"}, "values": {"filled_shells": {"In 5s": {"electrons_per_atom": 1.6, "centre_eV": -5.17, "lower_mark_eV": -6.2, "upper_mark_eV": -3.0}, "In 5p": {"electrons_per_atom": 2.6, "centre_eV": -1.22, "lower_mark_eV": -3.3, "upper_mark_eV": -0.3}, "Al 3p": {"electrons_per_atom": 2.6, "centre_eV": -1.15, "lower_mark_eV": -3.0, "upper_mark_eV": -0.3}}, "states_at_the_fermi_level_per_eV_per_atom": 0.51, "mean_states_per_eV_per_atom_in_ranges_from_the_fermi_level": {"−1.5 to 0 eV": 0.75, "−0.3 to 0 eV": 0.54, "0 to 0.3 eV": 0.52, "0 to 1.5 eV": 0.52}, "shares_at_the_fermi_level_percent": {"In 5p": 45, "Sr 4d": 37, "Al 3p": 10, "In 5s": 4, "the rest": 5}, "states_at_the_fermi_level_per_eV_per_atom_of_its_element": {"Sr 4d": 0.38, "In 5s": 0.047, "In 5p": 0.55, "Al 3p": 0.6}}, "ground_state": {"method": "r²SCAN", "program": "our DFT code", "energy_above_hull_meV_per_atom": 50, "magnetic_order": "none"}, "notes_on_the_results": {"notes": ["Within 1.5 eV of the Fermi level the density of states, per eV and atom and averaged over about 0.1 eV, is highest (1.17) at −1.30 eV. It stays above half of that from −1.58 to −0.43 eV, which reaches beyond those 1.5 eV. Within 1.5 eV of the Fermi level it is lowest (0.45) at +0.40 eV.", "The remaining notes are on the crystal's structure and ground state.", "The crystal's relaxation began in space group P2/m with 12 atoms in the primitive cell, and ended within 0.03 Å of the higher symmetry of space group Cmmm."]}, "run_times": {"this_property": ["Our DFT code, r²SCAN single point with density of states, 2 runs (12 atoms, 140 k-points, 768-point k-mesh for the density of states): 54 to 55 s each on 16 vCPUs (AMD EPYC).", "Of these, the runs added for the analysis of the shells (methods run: r²SCAN) used 14 vCPU-minutes.", "Of these, the runs added for the analysis of the Fermi level (methods run: r²SCAN) used 15 vCPU-minutes.", "A calculation may also rest on runs that weren't added for it."]}}